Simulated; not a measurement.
{"formula": "Y2ZnIn3", "space_group": "Fmmm", "property": "orbital make-up of the electronic states", "method": {"name": "r²SCAN, with Löwdin's projections of the states", "program": "our DFT code", "known_error": "In our tests on 61 crystals, our DFT code and VASP agreed within 0.05 eV on a centre and 1 point on a share nine times in ten, but another choice of orbitals often changes a share by 10 to 60% of itself, and typically moves a centre by 0.1 eV, or by 0.3 for an early metal's d and 0.7 for a metal's p."}, "notes": ["Our DFT code projects the states on free atoms' orbitals, made orthogonal by Löwdin's method, and our own script averages over energy, so counts and shares are approximate.", "A shell's centre is the mean energy of the middle 80% of its filled states, over all its element's atoms, and its marks are the means around their 10% and 90% points. Its count includes its share of the bonds, so a formally empty shell has one too.", "In our tests against measurement (in arXiv:1505.05245 and arXiv:2007.11150), r²SCAN put the d states of Zn and Cd 1.6 to 3.2 eV too high.", "Energies are from the Fermi level, and states are counted down to −17 eV. A shell may have gaps between its marks, so its centre is a mean and needn't be a level. Weight in a distant band can pull a mark far out, and the centre too.", "Densities of states are of both spins, and are converged to about 5%, except beside narrow peaks and in dips. Those at the Fermi level are averaged over about 0.1 eV, so beside a steep edge they take in its tail.", "The rest of the states lies in shells that aren't named, such as most elements' outer s, or in no orbital, as between the atoms. Most metals' empty p shells aren't projected on, so their neighbours' counts and shares take in part of that weight.", "The d shell of Y is wide enough to take in part of the neighbours' states, so its weight in the filled states and at the Fermi level can be too high.", "These states are calculated without spin–orbit coupling, which would split In 5p."], "values": {"filled_shells": {"Y 4d": {"electrons_per_atom": 2.3, "centre_eV": -1.93, "lower_mark_eV": -6.0, "upper_mark_eV": -0.2}, "Zn 3d": {"electrons_per_atom": 9.9, "centre_eV": -7.6, "lower_mark_eV": -7.8, "upper_mark_eV": -7.4}, "In 5s": {"electrons_per_atom": 1.1, "centre_eV": -6.31, "lower_mark_eV": -8.4, "upper_mark_eV": -2.9}, "In 5p": {"electrons_per_atom": 2.4, "centre_eV": -2.75, "lower_mark_eV": -6.6, "upper_mark_eV": -0.7}}, "states_at_the_fermi_level_per_eV_per_atom": 0.43, "mean_states_per_eV_per_atom_in_ranges_from_the_fermi_level": {"−1.5 to 0 eV": 0.48, "−0.3 to 0 eV": 0.55, "0 to 0.3 eV": 0.41, "0 to 1.5 eV": 0.37}, "shares_at_the_fermi_level_percent": {"Y 4d": 63, "In 5p": 27, "In 5s": 2, "the rest": 8}, "states_at_the_fermi_level_per_eV_per_atom_of_its_element": {"Y 4d": 0.82, "Zn 3d": 0.011, "In 5s": 0.015, "In 5p": 0.23}}, "structure": {"cell": {"a": 7.282, "b": 9.525, "c": 16.504}, "sites": [["Y", "8f", 0.25, 0.25, 0.25], ["Y", "8g", 0.2503, 0, 0], ["Zn", "8i", 0, 0, 0.167], ["In", "8i", 0, 0, 0.3279], ["In", "16m", 0, 0.2425, 0.086]], "relaxed_in": "r²SCAN", "starting_structure": "a calculated one from the Alexandria database"}, "ground_state": {"method": "r²SCAN", "program": "our DFT code", "energy_above_hull_meV_per_atom": 43, "magnetic_order": "none"}, "notes_on_the_results": {"notes": ["Within 1.5 eV of the Fermi level the density of states, per eV and atom and averaged over about 0.1 eV, is highest (0.64) at −0.30 eV. It stays above half of that from −2.83 to +0.83 eV, which reaches beyond those 1.5 eV. Within 1.5 eV of the Fermi level it is lowest (0.28) at +1.00 eV."]}, "run_times": {"this_property": ["Our DFT code, r²SCAN single point with density of states (12 atoms, 7×7×7 k-mesh, 12×12×12 k-mesh for the density of states): 56 s on 16 vCPUs (Intel Xeon)."]}}